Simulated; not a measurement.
{"material": "amorphous SiO₂/largely crystalline HfO₂ with an oxide layer of 75% Y and 25% P", "family": "dipole layers between amorphous silica and largely crystalline hafnia", "design": {"dopant": "P", "codopant": "Y", "share": 75}, "added_cations_1e14_per_cm2": {"P": 1.81, "Y": 5.44}, "method": "Learned potentials made this structure. NEP89 quenched the two films, and PET-MAD relaxed them, and then, with every mass set to 25 u, melted the middle of the stack at 5000 K, held it at 3200 K for 4.5 ps, cooled it to 1400 K in 9 ps and then to 100 K, and relaxed it. r²SCAN at 500 eV (PAW, Γ point, dipole correction) then relaxed it for up to 12 steps, towards 0.12 eV/Å. Atoms tagged 0 stayed where the potentials put them, and those tagged 2 moved as one body. The undoped stacks' and crystalline oxides' values were calculated beforehand in the DFT code, with the same PAW files. A threshold shift is the vacuum step of a blank, which is the same stack with a layer of HfO₂, less this stack's. In trials with P alone, no chain of bonds joined the silica to the hafnia in 3 of 16 cells. The shift of such a cell is that of two separate faces with the oxide between them, and not of a bonded gate stack.", "check_against_measurements": "This method missed its check: for six elements, differences between mean shifts were 0.32 V off, where 0.25 was allowed and predicting no change gives 0.44. That supports a large change's direction, and not its size. The other quantities are unchecked. No measured shift was compared for P. Measured with Y alone, in other stacks: −0.14 V for 0.1 nm of its oxide, and −0.22 V for 0.7 nm (Zheng et al., IEEE Transactions on Electron Devices, 2022).", "limits": "There is no silicon channel, gate metal or fixed charge, and the layer was put at the interface by hand. The potentials have no explicit long-range electrostatics. PET-MAD's energies favour large dipoles more than r²SCAN's do, so it probably exaggerates differences between layers. The slab's free faces can set its gap. The melt's height is fixed by an assumed volume for each oxide, which the added thickness mostly repeats.", "note": "This is one small glass. Its step scatters from glass to glass by 0.6 to 1.2 V, depending on the layer, so only the mean of many is a prediction. A state's shares are as the DFT code divides it among the atoms, and another division would give other shares.", "zero_of_the_shifts": "The blank only adds HfO₂ to HfO₂, which should shift nothing, yet its vacuum step lies 0.26 ± 0.05 V from that of the stack with no layer, for an unknown cause. So the zero of these shifts is unsure by about that much, and those from the blank were mostly more negative than the measured ones.", "threshold_shift_of_all_cells_V": {"mean": -0.339, "standard_error": 0.076, "cells": 128, "mean_from_the_stack_with_no_layer": -0.074}, "r2SCAN": {"vacuum_step_hafnia_less_silica_eV": -0.926, "slab_gap_eV": 3.982, "highest_filled_state_shares": {"O": 0.95, "Si": 0.01, "Hf": 0.03, "Y": 0.01, "P": 0.0}, "lowest_empty_state_shares": {"O": 0.37, "Si": 0.0, "Hf": 0.63, "Y": 0.0, "P": 0.0}, "threshold_shift_V": -0.749, "largest_force_left_eV_per_angstrom": 0.102, "dopants": {"P": {"effective_coordination_number": 3.96, "oxygen_bond_angstrom": 1.536, "share_of_its_oxygens_on_Si": 0.38, "share_of_its_oxygens_on_Hf": 0.12}, "Y": {"effective_coordination_number": 5.05, "oxygen_bond_angstrom": 2.24, "share_of_its_oxygens_on_Si": 0.44, "share_of_its_oxygens_on_Hf": 0.4}}, "Si_O_Si_bridges": 42, "oxygens_on_one_Si": 13, "O_O_bonds": 0}, "structure_from_the_learned_potentials": {"cell_angstrom": [10.5, 10.5, 30.0], "elements": "O O O Si O O O Si Si Si O O O O Si O O O O O O O O O O Si Si O O O Si Si O Si O O Si O O O Si Si Si O Si O O Si O O O O O O O O Si O Si O O Si Si O Si O Si Si O Si O O O Hf O O Hf O O Hf O O O Hf O O Hf Hf Hf O O Hf Hf O O O Hf Hf O O O O O O O Hf O Hf Hf Hf O O O O O O O Hf O O Hf O O Hf O Hf O O O Hf Hf O Hf O O O O O O O O Hf Hf O O Y Y O Y O Y P O O Y O O O O Y O O O O P O", "tags": "1001110110101101100000101001101011100010000010100111001000101100001101112212211111121222211122112122221221111212122211112211211111112121122221211111111111111111111111", "positions_angstrom": [[9.674, 9.854, 17.101], [8.244, 7.063, 5.42], [1.873, 1.411, 7.239], [3.369, 1.193, 13.446], [0.434, 2.597, 15.504], [2.274, 6.093, 10.37], [1.326, 9.439, 7.508], [7.316, 6.532, 11.006], [10.212, 2.917, 9.847], [7.905, 9.722, 8.715], [4.901, 5.981, 13.733], [9.821, 8.393, 6.698], [7.244, 7.214, 13.975], [9.385, 10.5, 12.628], [4.308, 3.884, 6.628], [7.248, 1.546, 12.035], [5.735, 2.784, 10.407], [9.495, 9.501, 9.045], [7.973, 9.884, 5.504], [5.726, 4.216, 5.905], [7.394, 2.097, 5.772], [3.8, 10.243, 7.733], [9.061, 2.255, 13.737], [7.485, 3.846, 7.821], [7.337, 5.852, 9.527], [7.238, 3.66, 6.208], [0.405, 1.994, 6.988], [1.146, 3.512, 10.319], [6.067, 7.579, 10.932], [1.698, 5.361, 7.975], [2.389, 9.349, 15.248], [2.68, 9.256, 8.356], [3.604, 3.985, 10.773], [2.726, 9.492, 11.472], [9.634, 1.951, 10.988], [7.784, 0.582, 7.834], [1.443, 4.853, 6.444], [3.001, 4.612, 5.934], [4.748, 1.81, 12.86], [8.394, 4.509, 5.43], [8.338, 4.94, 8.679], [3.43, 1.327, 7.628], [1.965, 6.646, 8.914], [0.536, 7.417, 8.971], [5.858, 9.166, 11.271], [4.382, 4.26, 8.232], [9.305, 4.232, 9.726], [0.031, 8.687, 8.101], [7.431, 8.528, 7.676], [2.378, 9.72, 9.886], [1.575, 8.472, 11.995], [4.125, 8.696, 11.756], [0.649, 3.451, 6.351], [0.347, 5.81, 5.641], [7.272, 9.601, 10.178], [4.195, 2.248, 6.541], [9.213, 5.822, 5.956], [9.158, 5.789, 7.583], [5.737, 1.606, 11.546], [9.852, 1.128, 6.108], [9.149, 2.73, 19.43], [8.82, 1.504, 12.339], [8.248, 0.815, 6.28], [3.086, 7.684, 8.295], [8.273, 8.459, 6.261], [10.147, 2.132, 8.384], [2.13, 4.572, 11.076], [4.426, 3.3, 9.588], [3.798, 1.894, 9.101], [6.477, 5.699, 13.676], [5.25, 0.177, 10.937], [6.5, 9.346, 12.833], [9.154, 1.131, 22.304], [5.23, 9.968, 23.005], [6.549, 9.415, 21.053], [3.957, 2.825, 24.203], [5.43, 6.288, 22.693], [1.887, 6.471, 20.991], [9.67, 5.486, 20.197], [2.236, 4.413, 20.441], [3.859, 3.911, 19.617], [1.098, 7.289, 17.269], [7.055, 7.706, 18.544], [2.85, 7.851, 23.949], [4.89, 6.507, 20.609], [1.062, 4.501, 22.51], [5.324, 2.755, 22.662], [7.784, 1.088, 23.841], [0.392, 6.497, 22.492], [6.692, 4.7, 19.046], [5.368, 10.026, 17.823], [0.71, 9.067, 18.119], [2.61, 4.504, 23.812], [3.411, 9.806, 24.398], [8.925, 3.845, 22.076], [7.331, 6.96, 21.61], [10.492, 2.699, 22.77], [4.065, 0.743, 16.862], [6.029, 8.236, 23.494], [6.878, 6.076, 24.19], [3.816, 4.408, 22.167], [6.344, 4.474, 22.286], [1.618, 4.986, 18.607], [8.744, 9.609, 23.803], [1.156, 8.446, 23.04], [10.38, 5.968, 18.335], [5.448, 2.125, 16.817], [2.348, 0.774, 20.047], [8.221, 4.174, 20.229], [8.005, 7.71, 23.364], [0.882, 0.734, 18.655], [9.153, 2.758, 24.322], [8.632, 1.661, 16.724], [1.479, 2.834, 24.375], [1.58, 6.259, 24.254], [1.134, 0.842, 22.834], [4.03, 9.867, 20.451], [8.171, 8.463, 20.199], [2.698, 2.241, 16.478], [2.465, 9.696, 16.857], [10.241, 9.938, 22.241], [3.884, 7.878, 22.291], [1.683, 9.223, 19.967], [5.24, 3.321, 18.396], [6.168, 0.145, 24.58], [5.566, 6.402, 18.771], [9.518, 7.994, 21.847], [1.545, 2.506, 20.849], [9.616, 10.046, 20.36], [3.27, 7.926, 20.327], [5.774, 0.247, 19.71], [9.73, 7.849, 18.916], [7.916, 4.402, 23.688], [3.782, 1.362, 18.816], [6.447, 1.027, 22.276], [9.288, 5.018, 17.111], [7.667, 10.352, 18.903], [6.678, 2.84, 24.171], [9.308, 6.134, 23.7], [3.834, 1.029, 22.327], [4.035, 6.116, 24.212], [9.323, 1.017, 18.508], [2.709, 1.224, 23.973], [6.134, 2.228, 19.912], [8.094, 9.399, 14.806], [7.284, 9.304, 17.004], [9.964, 8.87, 11.396], [5.805, 8.829, 15.274], [8.72, 3.587, 15.604], [4.794, 5.153, 17.379], [3.128, 6.807, 12.947], [6.859, 8.691, 14.191], [2.127, 4.477, 15.489], [2.841, 7.822, 14.942], [9.782, 0.462, 14.994], [3.549, 0.103, 14.73], [7.136, 4.666, 14.678], [3.791, 7.418, 18.455], [2.451, 2.415, 14.012], [2.901, 6.131, 16.741], [1.942, 5.013, 12.576], [1.012, 9.802, 14.62], [2.609, 0.415, 12.248], [8.715, 7.256, 11.335], [1.904, 2.981, 15.407], [6.953, 5.42, 12.127]]}, "structure_after_r2SCAN": {"cell_angstrom": [10.5, 10.5, 30.0], "elements": "O O O Si O O O Si Si Si O O O O Si O O O O O O O O O O Si Si O O O Si Si O Si O O Si O O O Si Si Si O Si O O Si O O O O O O O O Si O Si O O Si Si O Si O Si Si O Si O O O Hf O O Hf O O Hf O O O Hf O O Hf Hf Hf O O Hf Hf O O O Hf Hf O O O O O O O Hf O Hf Hf Hf O O O O O O O Hf O O Hf O O Hf O Hf O O O Hf Hf O Hf O O O O O O O O Hf Hf O O Y Y O Y O Y P O O Y O O O O Y O O O O P O", "tags": "1001110110101101100000101001101011100010000010100111001000101100001101112212211111121222211122112122221221111212122211112211211111112121122221211111111111111111111111", "positions_angstrom": [[9.863, 9.956, 16.934], [8.244, 7.063, 5.42], [1.873, 1.411, 7.239], [3.489, 1.245, 13.325], [0.579, 2.663, 15.332], [2.336, 6.094, 10.351], [1.326, 9.439, 7.508], [7.329, 6.526, 10.975], [10.254, 2.948, 9.814], [7.905, 9.722, 8.715], [4.944, 5.989, 13.712], [9.821, 8.393, 6.698], [7.284, 7.246, 13.857], [9.476, 10.499, 12.534], [4.308, 3.884, 6.628], [7.341, 1.507, 11.875], [5.794, 2.796, 10.315], [9.495, 9.501, 9.045], [7.973, 9.884, 5.504], [5.726, 4.216, 5.905], [7.394, 2.097, 5.772], [3.8, 10.243, 7.733], [9.103, 2.265, 13.638], [7.485, 3.846, 7.821], [7.322, 5.856, 9.495], [7.238, 3.66, 6.208], [0.405, 1.994, 6.988], [1.204, 3.542, 10.223], [6.084, 7.572, 10.932], [1.698, 5.361, 7.975], [2.56, 9.428, 15.118], [2.68, 9.256, 8.356], [3.642, 3.98, 10.783], [2.76, 9.516, 11.439], [9.744, 1.972, 10.959], [7.784, 0.582, 7.834], [1.443, 4.853, 6.444], [3.001, 4.612, 5.934], [4.872, 1.852, 12.756], [8.394, 4.509, 5.43], [8.338, 4.94, 8.679], [3.43, 1.327, 7.628], [1.965, 6.646, 8.914], [0.536, 7.417, 8.971], [5.882, 9.175, 11.224], [4.382, 4.26, 8.232], [9.324, 4.25, 9.719], [0.031, 8.687, 8.101], [7.431, 8.528, 7.676], [2.35, 9.732, 9.869], [1.638, 8.476, 11.981], [4.16, 8.718, 11.679], [0.649, 3.451, 6.351], [0.347, 5.81, 5.641], [7.269, 9.582, 10.159], [4.195, 2.248, 6.541], [9.213, 5.822, 5.956], [9.158, 5.789, 7.583], [5.822, 1.604, 11.436], [9.852, 1.128, 6.108], [9.366, 2.854, 19.229], [8.892, 1.494, 12.255], [8.248, 0.815, 6.28], [3.086, 7.684, 8.295], [8.273, 8.459, 6.261], [10.147, 2.132, 8.384], [2.158, 4.567, 11.047], [4.442, 3.299, 9.575], [3.798, 1.894, 9.101], [6.523, 5.72, 13.632], [5.278, 0.188, 10.852], [6.526, 9.393, 12.775], [9.347, 1.247, 22.063], [5.424, 10.084, 22.764], [6.763, 9.515, 20.863], [4.15, 2.941, 23.961], [5.623, 6.404, 22.451], [2.085, 6.592, 20.75], [9.852, 5.584, 19.972], [2.441, 4.529, 20.21], [4.067, 4.029, 19.398], [1.285, 7.401, 17.08], [7.254, 7.806, 18.341], [3.043, 7.967, 23.708], [5.105, 6.627, 20.368], [1.255, 4.617, 22.268], [5.517, 2.871, 22.421], [7.977, 1.204, 23.599], [0.586, 6.614, 22.251], [6.896, 4.817, 18.785], [5.59, 10.16, 17.676], [0.892, 9.166, 17.963], [2.803, 4.62, 23.571], [3.604, 9.922, 24.156], [9.116, 3.953, 21.84], [7.538, 7.058, 21.368], [10.685, 2.815, 22.528], [4.266, 0.83, 16.702], [6.222, 8.353, 23.253], [7.072, 6.192, 23.948], [4.009, 4.524, 21.926], [6.538, 4.59, 22.044], [1.819, 5.096, 18.381], [8.937, 9.726, 23.562], [1.349, 8.562, 22.798], [10.574, 6.067, 18.116], [5.617, 2.227, 16.579], [2.563, 0.888, 19.85], [8.392, 4.277, 20.004], [8.198, 7.826, 23.123], [1.104, 0.849, 18.459], [9.346, 2.874, 24.081], [8.786, 1.729, 16.575], [1.672, 2.95, 24.133], [1.774, 6.376, 24.012], [1.327, 0.958, 22.593], [4.261, 9.975, 20.235], [8.362, 8.551, 19.986], [2.839, 2.294, 16.32], [2.667, 9.765, 16.719], [10.434, 10.054, 22.0], [4.077, 7.994, 22.05], [1.896, 9.334, 19.789], [5.431, 3.442, 18.157], [6.361, 0.261, 24.339], [5.76, 6.505, 18.53], [9.711, 8.121, 21.612], [1.756, 2.624, 20.622], [9.859, 10.165, 20.101], [3.487, 8.042, 20.092], [6.008, 0.397, 19.551], [9.916, 7.94, 18.712], [8.109, 4.518, 23.446], [3.998, 1.49, 18.627], [6.64, 1.143, 22.034], [9.477, 5.119, 16.9], [7.875, 10.464, 18.75], [6.871, 2.957, 23.929], [9.502, 6.25, 23.459], [4.027, 1.145, 22.085], [4.228, 6.232, 23.97], [9.545, 1.121, 18.356], [2.902, 1.341, 23.732], [6.36, 2.388, 19.709], [8.224, 9.399, 14.656], [7.49, 9.426, 16.857], [10.03, 8.814, 11.382], [5.931, 8.882, 15.224], [8.861, 3.641, 15.464], [4.969, 5.239, 17.157], [3.192, 6.792, 12.852], [6.944, 8.724, 14.107], [2.291, 4.54, 15.328], [2.983, 7.902, 14.776], [9.923, 0.519, 14.88], [3.718, 0.156, 14.584], [7.222, 4.726, 14.642], [3.993, 7.52, 18.223], [2.588, 2.481, 13.862], [3.08, 6.214, 16.545], [1.919, 5.029, 12.53], [1.183, 9.904, 14.512], [2.689, 0.464, 12.156], [8.747, 7.229, 11.271], [2.049, 3.048, 15.258], [6.976, 5.401, 12.084]]}, "run_times": ["melt and quench of 2 cells with the learned potential PET-MAD, 64 runs (166 atoms): 2,109 to 5,119 s each on 4 vCPUs (AMD EPYC, Intel Xeon).", "r²SCAN relaxation, 128 runs (166 atoms): 110 to 1,414 s each on 16 vCPUs (AMD EPYC, Intel Xeon).", "HSE06 single point, 4 runs (166 atoms): 738 to 1,141 s each on 16 vCPUs (Intel Xeon)."]}